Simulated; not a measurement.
{"formula": "Sr2Fe3O3S2", "space_group": "Pbam", "property": "effective masses", "method": {"name": "r²SCAN without spin–orbit coupling or phonons, as the bare bands' conductivity masses, averaged over each edge's carriers at 300 K", "program": "The DFT code and BoltzTraP2 26.3.1", "known_error": "We have no test on magnets or on bands as narrow as its electrons' and holes', whose masses depend strongly on the functional, and whose real carriers often hop as small polarons."}, "notes": ["A carrier's mass is the harmonic mean over directions.", "The distance to the next band is the least at one k-point, among the states within 0.1 eV of the edge.", "The masses are averaged over magnetic domains.", "The moments are held in their order, which a real crystal may have lost at 300 K. Another order, even of nearly the same energy, can halve or double a heavy mass.", "The remaining notes are on the crystal's structure and ground state.", "r²SCAN can choose the wrong magnetic order, or give one to a crystal that really has none.", "r²SCAN puts the magnetic metals Cr, Fe and Co too low in energy beside many of their compounds, so this crystal's energy above the hull may be too high."], "caution": "Some of these results are doubtful; see the notes after them.", "values": {"electron_mass_mₑ": 22, "electron_masses_by_direction_mₑ": {"along a": 17, "along b": 19, "along c": 40}, "electron_density_of_states_mass_mₑ": 9.4, "effective_density_of_conduction_states_at_300_K_per_cm3": 7.2e+20, "distance_to_the_next_conduction_band_of_its_spin_eV": 0.0, "hole_mass_mₑ": 22, "hole_masses_by_direction_mₑ": {"along a": 18, "along c": 19, "along b": 39}, "hole_density_of_states_mass_mₑ": 13, "effective_density_of_valence_states_at_300_K_per_cm3": 1.1e+21, "distance_to_the_next_valence_band_of_its_spin_eV": 0.01}, "structure": {"cell": {"a": 7.653, "b": 9.904, "c": 3.922}, "sites": [["Sr", "4g", 0.0909, 0.3417, 0], ["Fe", "2a", 0, 0, 0], ["Fe", "4h", 0.2469, 0.5851, 0.5], ["O", "2d", 0, 0.5, 0.5], ["O", "4g", 0.2325, 0.091, 0], ["S", "4h", 0.1008, 0.8404, 0.5]], "relaxed_in": "r²SCAN", "starting_structure": "a calculated one from the Open Quantum Materials Database"}, "ground_state": {"method": "r²SCAN", "program": "dft", "energy_above_hull_meV_per_atom": 74, "magnetic_order": "antiferromagnetic"}, "notes_on_the_results": {"notes": ["The gap of these bands, 0.79 eV, is well under HSE06's, 3.09, but HSE06 can overstate the gaps of such compounds, so either may be the nearer.", "The magnetic cell is twice as large as the crystal's primitive cell. That folds the bands, so the next band can be the same one, brought from another wavevector.", "The remaining notes are on the crystal's structure and ground state.", "In its magnetic order, a distortion shifts atoms by up to 0.08 Å, which is averaged out in the structure that is given.", "Without a U, the gap in r²SCAN of a compound with moments on an open d shell can be several times too narrow."]}, "run_times": {"this_property": ["r²SCAN single point with band energies, 4 runs (40 atoms, 60 k-points, spin-polarised): from 86 s (bands at 35 k-points) to 7.7 min (bands at 320 k-points) on 16 vCPUs (AMD EPYC), summing to 18 min.", "BoltzTraP2, band interpolation and Boltzmann transport (40 atoms, 22 bands, 82 irreducible k-points): 5 s on 4 vCPUs (AMD EPYC).", "Together these used 4.8 vCPU-hours."]}}